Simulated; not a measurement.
{"formula": "Hf4ZnSnC2", "space_group": "P-6m2", "property": "orbital make-up of the electronic states", "method": {"name": "r²SCAN, with Löwdin's projections of the states", "program": "our DFT code", "known_error": "In our tests on 61 crystals, our DFT code and VASP agreed within 0.05 eV on a centre and 1 point on a share nine times in ten, but another choice of orbitals often changes a share by 10 to 60% of itself, and typically moves a centre by 0.1 eV, or by 0.3 for an early metal's d and 0.7 for a metal's p."}, "notes": ["Our DFT code projects the states on free atoms' orbitals, made orthogonal by Löwdin's method, and our own script averages over energy, so counts and shares are approximate.", "A shell's centre is the mean energy of the middle 80% of its filled states, over all its element's atoms, and its marks are the means around their 10% and 90% points. Its count includes its share of the bonds, so a formally empty shell has one too.", "In our tests against measurement (in arXiv:1505.05245 and arXiv:2007.11150), r²SCAN put the d states of Zn and Cd 1.6 to 3.2 eV too high.", "Energies are from the Fermi level, and states are counted down to −17 eV. A shell may have gaps between its marks, so its centre is a mean and needn't be a level. Weight in a distant band can pull a mark far out, and the centre too.", "Densities of states are of both spins, and are converged to about 5%, except beside narrow peaks and in dips. Those at the Fermi level are averaged over about 0.1 eV, so beside a steep edge they take in its tail.", "The rest of the states lies in shells that aren't named, such as most elements' outer s, or in no orbital, as between the atoms. Most metals' empty p shells aren't projected on, so their neighbours' counts and shares take in part of that weight.", "These states are calculated without spin–orbit coupling, which would split Hf 5d and Sn 5p."], "structure": {"cell": {"a": 3.298, "c": 14.288}, "sites": [["Hf", "2g", 0, 0, 0.3316], ["Hf", "2h", "1/3", "2/3", 0.1584], ["Zn", "1a", 0, 0, 0], ["Sn", "1d", "1/3", "2/3", 0.5], ["C", "2i", "2/3", "1/3", 0.2455]], "relaxed_in": "r²SCAN", "starting_structure": "a calculated one from the Open Quantum Materials Database"}, "values": {"filled_shells": {"Hf 5d": {"electrons_per_atom": 3.0, "centre_eV": -2.78, "lower_mark_eV": null, "upper_mark_eV": -0.4}, "Zn 3d": {"electrons_per_atom": 9.9, "centre_eV": -6.76, "lower_mark_eV": -6.9, "upper_mark_eV": -6.6}, "Sn 5s": {"electrons_per_atom": 1.4, "centre_eV": -7.78, "lower_mark_eV": -10.3, "upper_mark_eV": -3.5}, "Sn 5p": {"electrons_per_atom": 2.8, "centre_eV": -3.35, "lower_mark_eV": null, "upper_mark_eV": -1.4}, "C 2p": {"electrons_per_atom": 3.3, "centre_eV": -3.61, "lower_mark_eV": -5.3, "upper_mark_eV": -2.5}}, "states_at_the_fermi_level_per_eV_per_atom": 0.29, "mean_states_per_eV_per_atom_in_ranges_from_the_fermi_level": {"−1.5 to 0 eV": 0.48, "−0.3 to 0 eV": 0.54, "0 to 0.3 eV": 0.25, "0 to 1.5 eV": 0.35}, "shares_at_the_fermi_level_percent": {"Hf 5d": 77, "C 2p": 5, "Sn 5p": 4, "the rest": 13}, "states_at_the_fermi_level_per_eV_per_atom_of_its_element": {"Hf 5d": 0.45, "Zn 3d": 0.011, "Sn 5s": 0.011, "Sn 5p": 0.085, "C 2p": 0.057}}, "ground_state": {"method": "r²SCAN", "program": "our DFT code", "energy_above_hull_meV_per_atom": 52, "magnetic_order": "none"}, "notes_on_the_results": {"notes": ["Part of Hf 5d lies far down, among the s bands, which pull its lower mark down to −8.0 eV, so that isn't given as a value.", "Part of Sn 5p lies far down, among the s bands, which pull its lower mark down to −7.6 eV, so that isn't given as a value.", "Within 1.5 eV of the Fermi level the density of states, per eV and atom and averaged over about 0.1 eV, is highest (0.68) at −0.90 eV. It stays above half of that from −1.63 to −0.03 eV, which reaches beyond those 1.5 eV. Within 1.5 eV of the Fermi level it is lowest (0.24) at +0.15 eV."]}, "run_times": {"this_property": ["Our DFT code, r²SCAN single point with density of states (8 atoms, 432 k-points, 2,645-point k-mesh for the density of states): 79 s on 4 vCPUs (AMD EPYC)."]}}